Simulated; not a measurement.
{"property": "core-level binding energies and their shifts (XPS)", "surface": "bare cubic TaN(100), distorted", "species": "HCl (hydrogen chloride), after a reaction on the surface. It is split into Cl (bonded to the surface's Ta) and H (bonded to the surface's Ta). Within the adsorbate 1 Cl–H bond opened.", "series": ["Core levels of the products of the adsorption of the hydrides of Si, P, S and Cl on bare cubic TaN(100), distorted, changing the element", "Core levels of the products of the adsorption of the hydrogen halides on bare cubic TaN(100), distorted, changing the halogen", "Core levels of the products of the adsorption of chlorinating gases on bare cubic TaN(100), distorted, changing the gas", "Core levels of the products of the adsorption of HCl on the bare (100) faces of cubic nitrides and carbides, changing the compound"], "slab": "The slab was cut from the bulk crystal, with 3 atomic layers. The lowest is held at the bulk's places. The best arrangements from annealing with the learned potential PET-MAD-S were at most 0.01 eV lower in DFT. Here its cell has 48 Ta, 48 N, Cl and H in all, on 1.54 nm², which makes 0.65 of the added species per nm². Real cubic TaN has vacancies. This perfect, thin slab distorts, which lifts one top N in four and lowers the energy by about 0.17 eV for each top Ta. That pattern is this cell's, not a measured one, and an adsorbate can change it. The clean face is metastable, as a rearranged form of a slab of 64 atoms lies about 0.9 eV lower in r²SCAN+rVV10.", "definition": "A binding energy is the energy that takes one electron out of that atom's core shell, with the other electrons relaxed and the nuclei held, as in the main line of an X-ray photoelectron spectrum (XPS). It counts from the Fermi level. For a shift from a gas, the clean face's work function is added. A shift is this line less the other, so that a positive one is a higher binding energy. Its initial-state part is the change in the depth of the shell's Kohn–Sham level without a hole, and its final-state part is the rest, which is negative where the hole is better screened. Satellites, multiplets and vibrations are left out.", "method": "Plane-wave PAW DFT in VASP 6.6.1, in r²SCAN, RPBE and PBEsol, all on that one structure, with a cutoff of 450 eV, real-space projectors, Gaussian smearing of 0.15 eV, a Γ-centred 3×3 mesh, and the Coulomb kernel cut off across the vacuum. The PAW files are Ta_pv, N_GW, Cl_GW and H. Each energy is the difference of two self-consistent total energies, with and without the hole (ΔSCF). The hole is spherical and has no spin, and the rest of the core is frozen. The runs have no spin. The electron goes to the Fermi level. Our own classical correction, for a charge and its mirror image with the calculated dipole, takes out the repulsion of the hole's periodic images. Charges are Bader's, from critic2, and count the hole's own. They're only a rough guide to a shift, since a hole makes its atom's basin swell, and the border between two atoms of one element moves easily. So a species' gain of Bader electrons overstates what the hole draws from the slab, most of all where its atom is bonded to the surface. A bond here is a distance within about 0.4 Å of the sum of two covalent radii.", "scale": "The calculation gives only differences, so each functional is made to match one measured line of each element, which no shift depends on: Cl 2p3/2 at 207.39 eV in HCl gas (as given by Beach, 1985); Ta 4f7/2 at 21.6 eV from the Fermi level in tantalum (as given by the X-Ray Data Booklet); N 1s at 405.52 eV in NH3 gas (as given by Jana and Herbert, 2023).", "known_errors": "Our lab check was on faces of metals, clean and with atoms or small molecules. r²SCAN missed 19 measured shifts of the substrate's own top atoms by 0.07 eV on average, or 20% of their mean size (RPBE by 0.06 eV and PBEsol by 0.06 eV), and by 0.1 at most, and had the right sign in 15 of the 15 of 0.2 eV or more. It missed 34 binding energies by 0.20 eV on average, or 0.05% (RPBE by 0.26 eV and PBEsol by 0.27 eV), and by 0.7 at most. In a change of those from one species or surface to another it missed by 0.29 eV, or 23% of the changes' mean size. That met our own marks. It had no case like this one, with such a species on this sort of substrate, so these values' errors may be larger. The scale of Ta is set in a metallic crystal, and carries over to other materials less well. On such scales r²SCAN's binding energies of gases were off from measurements by -0.1 to +0.1 eV for Sn, -1.2 to -0.3 eV for Ti, -1.1 to -0.3 eV for Cr, +0.3 to +0.4 eV for Fe and +0.2 to +0.9 eV for Co (at most 0.3%), and no other element was tested. A distance between such a line and another element's has that error too, and shifts between like compounds should be surer. On the molecules by which we chose the PAW files, r²SCAN's shifts differed on average from those of all-electron PySCF, whose whole core relaxes, by 0.09 eV for Cl (3%; 7 molecules; 0.03 eV in the final-state part alone), 0.19 eV for Ta (6%; 3 molecules; 0.07 eV in the final-state part alone) and 0.04 eV for N (1%; 8 molecules; 0.02 eV in the final-state part alone). In tests on Al, Cu or Ru, a line moved by 0.02 eV on average and 0.07 at most with the holes twice as far apart, at the same coverage (6 holes, in PBEsol); by 0.01 eV on average and 0.02 at most with a finer k-mesh (6 holes, in PBEsol); by 0.04 eV on average and 0.14 at most with a cutoff of 600 eV and exact projectors (6 holes, in r²SCAN). At the top of a tall species the holes' distance moved one by 0.11 eV. No thicker slab of a metal was tested. No shift of a surface species from a free molecule was checked against measurements, and such a one also has the error of the face's vacuum level. The lines are for this coverage, and include the field of the species in the other cells. In three PBEsol tests outside metals, a quarter of the coverage moved a line by 0.14 to 0.37 eV, or 14 to 27% of the species' change to the vacuum level. A line also depends on its structure: bonds 0.02 Å shorter moved one molecule's Hf 4f by 0.22 eV.", "substrate": {"about": "Its own lines are of a hole in a supercell of 128 atoms of the bulk crystal, at the slab's calculated lattice. The scales' crystals have lattices of their own, so even a pure metal's line can differ a little from the one that sets its scale.", "doubt": "Ta's levels in the clean slab's middle lie 0.8 eV higher than the bulk's, from the Fermi level in r²SCAN. So the slab is probably too thin, or too distorted, and its lines and shifts may be off by as much.", "binding_energy_eV": {"Ta 4f7/2": {"r²SCAN": 24.02, "RPBE": 23.92, "PBEsol": 23.89}, "N 1s": {"r²SCAN": 398.42, "RPBE": 398.45, "PBEsol": 398.64}}, "clean_face's_work_function_eV": {"r²SCAN": 3.28, "RPBE": 3.18, "PBEsol": 3.49}, "work_function_with_the_species_in_r²SCAN_eV": 3.91}, "lines": [{"line": "Cl 2p3/2", "atom": "Cl1", "which_is": "Cl, bonded to Ta of the surface", "atoms_like_it_with_itself": 1, "bond_lengths_ang": {"surface Ta": [2.39]}, "height_over_the_clean_face's_outermost_heavy_atom_ang": 1.8, "binding_energy_eV": {"r²SCAN": 198.43, "RPBE": 198.45, "PBEsol": 198.38}, "shifts": [{"from": "free HCl's Cl bonded to H", "eV": {"r²SCAN": -5.68, "RPBE": -5.76, "PBEsol": -5.52}, "initial-state_part_in_r²SCAN_eV": -2.07, "final-state_part_in_r²SCAN_eV": -3.61}], "in_r²SCAN": {"bader_charge_without_and_with_the_hole_e": [-0.67, -0.01], "species'_gain_of_bader_electrons_with_the_hole": 0.34, "correction_for_the_hole's_images_already_included_eV": -0.03}}, {"line": "Ta 4f7/2", "atom": "Ta2", "which_is": "surface Ta bonded to 5 N, and to Cl of the species", "atoms_like_it_with_itself": 1, "bond_lengths_ang": {"N": [2.12, 2.21, 2.27, 2.28, 2.31], "species Cl": [2.39]}, "height_over_the_clean_face's_outermost_heavy_atom_ang": -0.5, "binding_energy_eV": {"r²SCAN": 24.13, "RPBE": 23.96, "PBEsol": 23.92}, "shifts": [{"from": "the substrate's own line", "eV": {"r²SCAN": 0.1, "RPBE": 0.04, "PBEsol": 0.02}, "initial-state_part_in_r²SCAN_eV": 0.03, "final-state_part_in_r²SCAN_eV": 0.07}], "in_r²SCAN": {"bader_charge_without_and_with_the_hole_e": [2.05, 1.54], "correction_for_the_hole's_images_already_included_eV": 0.0}}, {"line": "Ta 4f7/2", "atom": "Ta3", "which_is": "surface Ta bonded to H and 5 N", "atoms_like_it_with_itself": 1, "bond_lengths_ang": {"H": [1.78], "N": [2.14, 2.21, 2.23, 2.29, 2.35]}, "height_over_the_clean_face's_outermost_heavy_atom_ang": -0.5, "binding_energy_eV": {"r²SCAN": 23.76, "RPBE": 23.59, "PBEsol": 23.52}, "shifts": [{"from": "the substrate's own line", "eV": {"r²SCAN": -0.26, "RPBE": -0.33, "PBEsol": -0.38}, "initial-state_part_in_r²SCAN_eV": -0.41, "final-state_part_in_r²SCAN_eV": 0.15}], "in_r²SCAN": {"bader_charge_without_and_with_the_hole_e": [1.97, 1.43], "correction_for_the_hole's_images_already_included_eV": 0.0}}], "agreement_of_the_functionals": {"shifts_whose_sign_they_agree_on": 2, "shifts_whose_sign_they_disagree_on": 0, "other_shifts_within_0.1_eV_of_zero_in_one_or_more": 1, "their_mean_span": "0.15 eV, or 7% of the shifts' mean size"}, "clean_face's_top_atoms'_binding_energies_in_r²SCAN_eV": ["Ta bonded to 5 N, 0.7 Å deep: 23.85"], "structure": {"about": "In Å, with z along the outward normal. The atoms with lines are numbered, and the rest of the species and the slab's nearest atoms follow.", "cell_ang": [[12.409, 0.0, 0.0], [0.0, 12.409, 0.0], [0.0, 0.0, 17.0]], "atoms": ["Cl1 0.00 0.00 0.00", "Ta2 -0.24 -0.11 -2.38", "Ta3 -3.21 -3.11 -2.35", "H -3.32 -3.03 -0.57", "N -1.62 -1.69 -2.15", "N -1.76 1.49 -2.25", "N -4.84 -1.61 -2.41", "N -1.73 -4.76 -2.21", "N -0.14 -0.27 -4.65", "N 1.45 -1.64 -2.45", "N -4.80 -4.74 -2.39", "N 1.41 1.51 -2.44", "N -3.19 -3.33 -4.70", "Ta -1.83 -1.62 -4.43", "Ta -3.15 -0.18 -2.53", "Ta -1.54 1.47 -4.55", "Ta -0.19 -3.25 -2.56", "Ta -4.66 -1.67 -4.62", "Ta 1.18 1.45 -4.61", "Ta -1.54 -4.72 -4.52", "Ta -0.26 3.09 -2.53", "Ta -4.90 -4.67 -4.62", "Ta 1.60 -1.61 -4.60", "Ta -6.47 -3.28 -2.51", "Ta -3.11 -6.41 -2.51", "Ta 3.08 0.00 -2.54"]}, "run_times": ["the ground state of a slab in VASP, in PBEsol and then RPBE and then r²SCAN (98 atoms): 1,864 s on 16 vCPUs (AMD EPYC).", "a core hole of a slab in VASP, in PBEsol and then RPBE and then r²SCAN, 3 runs (98 atoms): 2,351 to 2,687 s each on 16 vCPUs (AMD EPYC)."]}